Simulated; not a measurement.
{"formula": "TlZnGaCl4", "space_group": "P2_1/m", "property": "electric field gradients and quadrupole couplings", "method": {"name": "r²SCAN+rVV10", "program": "dft", "known_error": "In our tests on 74 crystals, 83 quadrupole couplings of various elements lay typically 10% from the measured ones, and within 25% four times in five, though small ones can be far off."}, "notes": ["The gradients are for atoms at rest. Vzz is the tensor's principal value of largest size. A coupling is the size of eQVzz/h, for the isotope's tabulated quadrupole moment Q (Stone, IAEA, INDC(NDS)-0833, 2021). A site's number counts its element's sites in the structure's order.", "Spin–orbit coupling is left out, which can move the gradients at and beside Tl. In our tests it moved some heavy elements' by next to nothing, and Bi's in Bi₂Se₃ by over half.", "We haven't compared a gradient at Tl with measurement, so the known error doesn't cover it.", "The remaining notes are on the crystal's structure and ground state.", "Without spin–orbit coupling, the gap in r²SCAN+rVV10 of a halide of Tl or Pb is typically about 10% too narrow."], "caution": "Some of these results are doubtful; see the notes after them.", "values": {"sites": {"Tl": {"Vzz_1e21_V_per_m2": -5.7, "asymmetry": 0.51}, "Zn": {"Vzz_1e21_V_per_m2": -1.21, "asymmetry": 0.22, "isotope": "67Zn", "quadrupole_coupling_size_MHz": 3.57, "highest_NQR_line_MHz": 1.06}, "Ga": {"Vzz_1e21_V_per_m2": -2.83, "asymmetry": 0.4, "isotope": "69Ga", "quadrupole_coupling_size_MHz": 11.7, "highest_NQR_line_MHz": 6.0}, "Cl1": {"Vzz_1e21_V_per_m2": 11.1, "asymmetry": 0.26, "Vzz_axis": "towards a neighbouring Zn", "isotope": "35Cl", "quadrupole_coupling_size_MHz": 21.9, "highest_NQR_line_MHz": 11.1}, "Cl2": {"Vzz_1e21_V_per_m2": 8.86, "asymmetry": 0.83, "Vzz_axis": "towards a neighbouring Zn", "isotope": "35Cl", "quadrupole_coupling_size_MHz": 17.5, "highest_NQR_line_MHz": 9.7}, "Cl3": {"Vzz_1e21_V_per_m2": -7.36, "asymmetry": 0.89, "Vzz_axis": "at 89° to its shortest bond (to Zn)", "isotope": "35Cl", "quadrupole_coupling_size_MHz": 14.5, "highest_NQR_line_MHz": 8.18}}}, "structure": {"cell": {"a": 6.231, "b": 6.891, "c": 9.518, "beta": 114.22}, "sites": [["Tl", "2e", 0.1553, 0.25, 0.4133], ["Zn", "2e", 0.7157, 0.25, 0.7894], ["Ga", "2e", 0.3587, 0.25, 1.0335], ["Cl", "2e", 0.9506, 0.25, 0.6649], ["Cl", "2e", 0.9207, 0.25, 0.0492], ["Cl", "4f", 0.5202, 0.0139, 0.2871]], "relaxed_in": "r²SCAN+rVV10", "starting_structure": "a calculated one from the Alexandria database"}, "ground_state": {"method": "r²SCAN+rVV10", "program": "dft", "energy_above_hull_meV_per_atom": 65, "magnetic_order": "none"}, "notes_on_the_results": {"notes": ["By Löwdin's projections, Cl1's p orbital along the axis of Vzz holds 1.77 electrons, and the two across it 1.91 each on average; Cl2's p orbital along the axis of Vzz holds 1.78 electrons, and the two across it 1.87 each on average; Cl3's p orbital along the axis of Vzz holds 1.90 electrons, and the two across it 1.80 each on average. These counts move charge from anions to cations, so they compare only between sites with like neighbours, and to about 0.03 electron. In our tests an imbalance of under 0.2 electron followed the gradient poorly.", "Where the asymmetry is near 1, Vzz's sign and axis say little.", "The remaining notes are on the crystal's structure and ground state.", "The crystal's relaxation moved far from the starting structure."]}, "run_times": {"this_property": ["r²SCAN+rVV10 single point with electric field gradients (14 atoms, 120 k-points): 17 s on 16 vCPUs (Intel Xeon).", "r²SCAN+rVV10 single point (14 atoms, 120 k-points): 22 s on 16 vCPUs (Intel Xeon).", "Together these used 10 vCPU-minutes."]}}